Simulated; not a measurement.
{"formula": "Ca2GaAl3", "space_group": "R-3m", "property": "optical response and colour of a metal", "method": {"name": "r²SCAN", "program": "dft", "known_error": "In our tests on 21 metals, its reflectance near 633 nm missed the measured one by 4 percentage points in the median, but by 19 to 28 in copper, TiN and AuAl₂, and in an earlier test by 38 in VN."}, "notes": ["The spectrum is that of independent particles, without local fields or spin–orbit coupling. The free electrons' damping isn't calculated, but taken as 0.1 eV. The transitions between bands are smeared by 0.1 eV, and their lifetimes, which would smooth peaks and dips, are left out.", "A reflectance is a flat surface's at normal incidence, and the colour is that of its mirror reflection in daylight. They and ε are means over polarisations. The film is free-standing and has that mean ε, and the sunlight is AM1.5G. The sphere is far smaller than the wavelength, and a value for a range is a mean over photon energy. The dip is the lowest clear local minimum from 390 to 750 nm, and its place is only rough.", "The lowest plasmon is taken as the first energy at which ε₁ rises through zero with an ε₂ under 2, or under 5 if that zero is sharp. The strongest peak of energy loss can lie far higher. Over 8 eV ε₁ often grazes zero, so the plasmon can be many eV wide, and another zero could have counted. Its energy hasn't been tested against measurement."], "structure": {"cell": {"a": 5.585, "c": 13.894}, "sites": [["Ca", "6c", 0, 0, 0.3748], ["Ga", "3a", 0, 0, 0], ["Al", "9d", 0.5, 0, 0.5]], "relaxed_in": "r²SCAN", "starting_structure": "a calculated one from the Alexandria database"}, "values": {"unscreened_plasma_energy_of_free_electrons_eV": 6.08, "least_unscreened_plasma_energy_over_polarisations_eV": 5.99, "polarisation_of_plasmon_and_onset": "none, as they are those of the mean ε", "lowest_plasmon_eV": 13.26, "interband_onset_eV": null, "reflectance_percent": {"450 nm": 57, "550 nm": 52, "633 nm": 61, "650 nm": 62}, "permittivity_at_633_nm": {"ε1": -7.5, "ε2": 14}, "dip_in_reflectance": {"wavelength_nm": 520, "reflectance_percent": 51}, "interband_ε2": {"0.5 eV": 67, "0.75 eV": 46, "1 eV": 28, "1.25 eV": 21, "1.5 eV": 18, "2 eV": 13, "3 eV": 12, "5 eV": 6.3}, "plasmonic_quality_−ε1/ε2_at_633_nm": 0.53, "colour_CIELAB": {"L*": 79, "a*": 7, "b*": -2, "C*": 7}, "sunlight_absorbed_by_an_opaque_piece_percent": 33, "daylight_through_a_10_nm_film_percent": 31, "width_of_hyperbolic_range_eV": 0.0, "absorption_of_a_small_sphere_in_water_um2_per_um3": {"400 to 700 nm": 18, "700 to 1350 nm": 4.8}, "mean_interband_ε2_from_800_to_2500_nm": 33}, "ground_state": {"method": "r²SCAN", "program": "dft", "energy_above_hull_meV_per_atom": 22, "magnetic_order": "none"}, "notes_on_the_results": {"notes": ["The free electrons' plasma energy is 6.08 eV (6.0 across c and 6.3 along c). With the transitions between bands, the lowest plasmon lies at 13.26 eV, where the mean ε₁ rises through zero and ε₂, with the free electrons' part, is 0.09.", "Up to 8 eV, the mean ε₂ of the transitions between bands has a local peak of 17 at 2.7 eV. It is already over 1 at 0.3 eV, the lowest energy that is looked at, so no onset is given. A clear window, in which it stays under 1 just above the plasmon, is looked for only where the plasmon lies under 5 eV.", "At 633 nm, depending on the polarisation, it reflects 60% across c and 63% along c, a contrast of 2 points by the unrounded values.", "The absorption of a small sphere of it in water has no strong, clear peak between 0.5 and 5 eV, but rises to 73 μm² per μm³ by 5 eV. The sphere's plasmon needs ε₁ near −3.5 and a small ε₂."]}, "run_times": {"this_property": ["r²SCAN single point with independent-particle optics (6 atoms, 8×8×8 k-mesh, 70 bands, k·p interpolation between the k-points): 47 s on 4 vCPUs (AMD EPYC)."]}}